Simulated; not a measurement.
{"formula": "Rh4Ir5", "space_group": "Immm", "property": "Mössbauer parameters", "of": {"nucleus": "193Ir"}, "method": {"name": "r²SCAN", "program": "dft", "known_error": "These runs use's own PAW data, which differ from the ground state's."}, "notes": ["Spin–orbit coupling is left out, which can move the gradients at and beside Ir. In our tests it moved some heavy elements' by next to nothing, and Bi's in Bi₂Se₃ by over half.", "The line was fitted to shifts from −2.26 to +0.26 mm/s, so one outside that range may be further off."], "caution": "The crystal's structure or ground state is in some doubt; see the notes after the results.", "structure": {"cell": {"a": 2.704, "b": 8.112, "c": 11.473}, "sites": [["Rh", "4g", 0, 0.3316, 0], ["Rh", "4i", 0, 0, 0.3328], ["Ir", "2a", 0, 0, 0], ["Ir", "8l", 0, 0.3332, 0.3326]], "relaxed_in": "r²SCAN", "starting_structure": "a calculated one from the Alexandria database"}, "values": {"sites": {"Ir1": {"isomer_shift_mm_per_s": 0.24, "quadrupole_splitting_mm_per_s": 0.34, "Vzz_1e21_V_per_m2": 2.13, "asymmetry": 0.38, "Vzz_axis": "along b (towards a neighbouring Rh)"}, "Ir2": {"isomer_shift_mm_per_s": 0.36, "quadrupole_splitting_mm_per_s": 0.52, "Vzz_1e21_V_per_m2": 3.36, "asymmetry": 0.09, "Vzz_axis": "at 33° to its shortest bond (to Rh)"}}, "mean_isomer_shift_mm_per_s": 0.34}, "ground_state": {"method": "r²SCAN", "program": "dft", "energy_above_hull_meV_per_atom": 7, "magnetic_order": "none"}, "notes_on_the_results": {"notes": ["The parameters are for atoms at rest. Velocities are for the γ ray of 73 keV. The splitting has the sign of eQVzz, for the ground level's tabulated quadrupole moment Q of +751 mb (Stone, IAEA, INDC(NDS)-0833, 2021). A site's number counts its element's sites in the structure's order.", "By Löwdin's projections in the DFT code, Ir1's d orbitals hold 7.85 electrons, and dxy + dx²−y² − (dxz + dyz)/2 − dz² is −0.02, with z along the axis of Vzz; Ir2's d orbitals hold 7.83 electrons, and dxy + dx²−y² − (dxz + dyz)/2 − dz² is −0.03, with z along the axis of Vzz. These counts move charge from anions to cations, so they compare only between sites with like neighbours, and to about 0.03 electron. A positive imbalance makes Vzz more positive, but uneven p orbitals, which aren't counted, often outweigh it.", "The isomer shift is against Ir metal, from the density at the nucleus by a straight line that is fitted to the measured shifts of 7 sites. So few sites make the known error itself unsure, and five of them are complex ions, which we calculated in salts of our own choice.", "The remaining notes are on the crystal's structure and ground state.", "The crystal lies 7 meV per atom above another structure of this formula, one from OQMD in space group I4/mmm."]}, "run_times": {"this_property": ["r²SCAN single point with electric field gradients (9 atoms, 3,000 k-points): 82 s on 4 vCPUs (Intel Xeon).", "r²SCAN single point with electric field gradients on a coarser k-mesh as a check (9 atoms, 1,536 k-points): 38 s on 4 vCPUs (Intel Xeon).", "r²SCAN single point (9 atoms, 648 k-points): 44 s on 4 vCPUs (Intel Xeon).", "Together these used 11 vCPU-minutes."]}}